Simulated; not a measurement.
{"fragment": "CH2NH2", "formula": "CH4N", "face": "Ni(111)", "about": "Part of a network of reactions for the thermal atomic layer deposition of Ni on itself. The slab was cut from the crystal at rev-vdW-DF2's lattice (a = 3.497 Å), and is 6.1 Å thick, with its lowest 50% of atoms held. It's a magnet in rev-vdW-DF2, with up to 0.7 μB on an atom, and the learned potentials that proposed its structures take no spin. In rev-vdW-DF2's tests of this slab with Cl, CO and an adatom, a finer k-mesh than the energies' moved an energy of adsorption by up to 0.01 eV (0.8%), a wider cell (where the site was the same) by 0.007 eV (0.4%), and more held layers by 0.01 eV (0.6%), where the percentages are of those energies' mean size. r²SCAN+rVV10 makes the clean slab a stronger magnet than rev-vdW-DF2 does (0.81 μB an atom against 0.65), and can stand apart on it: counted from CH₄ and H₂, it puts a C atom 0.48 eV higher, against at most 0.13 on the pure metals without spin.", "method": "Plane-wave PAW DFT. rev-vdW-DF2 made the structures and vibrations, from starts that learned potentials proposed, and r²SCAN+rVV10, optB88-vdW and RPBE are single points on those structures. optB88-vdW is close kin to rev-vdW-DF2, so their agreement shows little, and RPBE has no dispersion, so it binds large fragments too weakly. A star marks what is adsorbed. Each fragment is alone in its cell on a clean face, where a film that grows is crowded and rough. Energies are electronic, with no zero-point energy unless they say so. The slab is Ni64, with its lowest 32 atoms held, in a cell of 0.85 nm² by 22.5 Å, with a dipole correction. Its k-mesh is 2×2 shifted for structures and 3×3 shifted for energies, which are extrapolated from a Gaussian smearing of 0.2 eV. Each energy had a search for lower electronic states. rev-vdW-DF2's also tested for a magnet, and the other methods have spin only where it found one. Free molecules and solids were relaxed in rev-vdW-DF2 too, in cells and meshes of their own, and each method has one cutoff for them and the slab. Atoms count as bonded within 1.22 times the sum of their covalent radii plus 0.1 Å, and hollows of different stacking aren't told apart. Wavenumbers are with the slab held still, so by the reduced mass the stretch of a bond to one of its atoms is too low, by up to about half where that atom is much the lighter.", "search": "The learned potential PET-MAD relaxed 40 starts, which were made by docking it at random sites. It then tried 16 changes to the lowest. Another learned potential relaxed 96 more starts. DFT relaxed 3 of the proposed structures.", "known_errors": ["Against 9 binding energies of H, O and small molecules on Ru, Rh and Ir, derived from measurements, the mean absolute error was 0.33 eV (29% of the mean size) in rev-vdW-DF2, 0.49 (43%) in r²SCAN+rVV10, 0.33 (29%) in optB88-vdW and 0.29 (25%) in RPBE. In rev-vdW-DF2, all of them were too strong. RPBE's error is mostly that of NH₃ and two alkanes, which it binds too weakly or not at all. In rev-vdW-DF2, 7 differences between them of over 0.2 eV (0.61 on average) were 25% off, and 100% had the right sign. So rev-vdW-DF2 missed our pass mark (0.2 eV and 25%, with differences under 50% off and 85% right in sign). Trends between faces are barely tested. No measured case had a halogen, a precursor or a large ligand, or was on Mo or a compound.", "A random 75 early fragments were searched again, about three times as hard and from another seed. In rev-vdW-DF2 that found a state over 0.1 eV lower (3% of a mean formation energy) in 6 of them, by at most 0.8 eV. The larger ones among them had had about 50 to 65 starts on PET-MAD, where later ones have 112."], "formation_energy_eV": {"reaction": "CH4(g) + NH3(g) → CH2NH2* + 1.5 H2(g)", "rev-vdW-DF2": 0.52, "r²SCAN+rVV10": 0.66, "optB88-vdW": 0.5, "RPBE": 1.46, "range": "0.96 eV, 122% of their mean size (0.16 eV without RPBE)", "signs": "agree"}, "in_rev-vdW-DF2": {"bonded": "C to 1 Ni; N to 1 Ni", "bonds_to_the_slab_Å": {"C1–Ni(s)": [1.95], "N4–Ni(s)": [1.97]}, "own_bonds_Å": {"C1–H2": 1.1, "C1–H3": 1.1, "C1–N4": 1.47, "N4–H5": 1.02, "N4–H6": 1.02}, "bader_charge_e": -0.01, "bader_charges_e": {"C1": 0.14, "H2": 0.03, "H3": 0.03, "N4": -0.99, "H5": 0.39, "H6": 0.39}, "work_function_eV": {"clean": 5.33, "with_it": 4.22}, "d_band_centre_of_the_bonded_atoms_when_clean_eV": -1.46, "moment_of_the_cell_μB": {"clean": 41.45, "with_it": 40.52}, "largest_move_of_a_slab_atom_Å": 0.15, "wavenumbers_cm-1": "90 123 153 381 468 558 579 862 981 985 1059 1264 1390 1551 2955 3029 3340 3426", "poses_and_their_eV_above_it_on_the_structures_mesh": [["C to 1 Ni; N to 1 Ni", 0.0], ["C to 2 Ni; N to 1 Ni", 0.01]], "structure_Å": "C1 0.00 0.00 2.02; H2 -0.41 -0.90 2.49; H3 -0.39 0.91 2.48; N4 1.47 -0.01 2.06; H5 1.88 0.81 2.50; H6 1.86 -0.86 2.48; Ni(s) -0.58 0.01 0.15; Ni(s) 1.88 0.01 0.13"}, "run_times": ["a search for a fragment's poses with the learned potential PET-MAD (70 atoms): 117 s on 16 vCPUs (AMD EPYC).", "relaxations with a learned potential, and not DFT (70 atoms): 13 s on one shared H100.", "rev-vdW-DF2 relaxation of a slab, 4 runs (64 to 70 atoms): 78 to 987 s each on 16 vCPUs (AMD EPYC, Intel Xeon).", "rev-vdW-DF2 single point on a slab, with a search for lower electronic states, 4 runs (64 to 70 atoms): 145 to 312 s each on 16 vCPUs (AMD EPYC, Intel Xeon).", "r²SCAN+rVV10 single point on a slab, with a search for lower electronic states, 2 runs (64 to 70 atoms): 550 to 658 s each on 16 vCPUs (Intel Xeon).", "optB88-vdW single point on a slab, with a search for lower electronic states, 2 runs (64 to 70 atoms): 158 to 302 s each on 16 vCPUs (AMD EPYC).", "RPBE single point on a slab, with a search for lower electronic states, 2 runs (64 to 70 atoms): 260 to 316 s each on 16 vCPUs (Intel Xeon).", "rev-vdW-DF2 force constants of an adsorbate by finite differences in the DFT code (70 atoms): 2,543 s on 16 vCPUs (Intel Xeon)."]}